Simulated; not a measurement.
{"formula": "Fr2EuCl4", "space_group": "I4/mmm", "property": "Mössbauer parameters", "of": {"nucleus": "151Eu"}, "method": {"name": "r²SCAN+rVV10", "program": "dft", "known_error": "In our tests its isomer shifts missed 26 measured ones by 1.3 mm/s on average, of a range of 14."}, "notes": ["The parameters are for atoms at rest. Velocities are for the γ ray of 21.54 keV. The coupling is eQVzz, for the ground level's tabulated quadrupole moment Q of +903 mb (Stone, IAEA, INDC(NDS)-0833, 2021).", "The isomer shift is against EuF₃, from the density at the nucleus by a straight line that is fitted to the measured shifts of 26 sites. It spreads the shifts of Eu(II) about half as widely again as they are measured. For Eu(III) it has held only in oxides and a fluoride. Beside Cl and Br, r²SCAN left that ion partly divalent, and its shift 4 mm/s too low. We haven't compared this nucleus's calculated couplings with measured ones.", "Spin–orbit coupling is left out, which can move the gradients at and beside Eu. In our tests it moved some heavy elements' by next to nothing, and Bi's in Bi₂Se₃ by over half.", "The gradients are those of the magnetic state, whose order, uneven filling of the orbitals or slight distortion can give a site a gradient or an asymmetry that the structure's symmetry forbids.", "The remaining notes are on the crystal's structure and ground state.", "Nearly all the compounds of Fr from which the hull is built are copies of like elements' compounds, so a missing competing phase is likelier than usual.", "r²SCAN can make the volume of a compound of divalent Eu 5% too small.", "r²SCAN puts europium's filled 4f states too high, so the real gap may be much wider than r²SCAN's.", "With spin–orbit coupling a gap in r²SCAN+rVV10 is usually too narrow, so it needn't be nearer the real one than the gap without.", "r²SCAN+rVV10 can choose the wrong magnetic order, or give one to a crystal that really has none."], "caution": "The crystal's structure or ground state is in some doubt; see the notes after the results.", "structure": {"cell": {"a": 5.551, "c": 17.573}, "sites": [["Fr", "4e", 0, 0, 0.3578], ["Eu", "2a", 0, 0, 0], ["Cl", "4c", 0, 0.5, 0], ["Cl", "4e", 0, 0, 0.1612]], "relaxed_in": "r²SCAN+rVV10", "starting_structure": "a guess, made by putting other elements into another crystal's structure, with its cell estimated from like compounds, by learned potentials and a fit to DFT's volumes"}, "values": {"sites": {"Eu": {"isomer_shift_mm_per_s": -13.0, "quadrupole_coupling_mm_per_s": -1.9, "Vzz_1e21_V_per_m2": -1.51, "asymmetry": 0, "Vzz_axis": "along c (towards a neighbouring Cl)"}}}, "ground_state": {"method": "r²SCAN+rVV10", "program": "dft", "energy_above_hull_meV_per_atom": 17, "magnetic_order": "ferromagnetic", "kind_of_order_is_decided_in_this_method": false}, "notes_on_the_results": {"notes": ["No hyperfine field is given, since in our tests at Eu and Gd its contact part was 3 to 8 times the whole measured field.", "The remaining notes are on the crystal's structure and ground state.", "The magnetic order is undecided, since the lowest states are too close to rank with confidence."]}, "run_times": {"this_property": ["r²SCAN+rVV10 single point with electric field gradients (7 atoms, 200 k-points, spin-polarised): 1.7 min on 4 vCPUs (Intel Xeon)."]}}